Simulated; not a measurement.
{"material": "Fm-3m NiSi₂(110) on I4/mmm TiAl₃(112)", "family": "joints between two conductors", "design": {"substrate": "TiAl3", "film": "NiSi2", "fit": 1}, "method": "One abrupt interface between two stoichiometric slabs in vacuum, at 0 K, with the film strained to the substrate. Indices are on the axes of each space group's standard setting. Each crystal was relaxed beforehand in r²SCAN+rVV10 in VASP. The learned potential PET-MAD ranked its faces and endings, and with D3 chose the arrangement, and but for magnetic metals and some other magnets set the film's thinning and inner displacements and each slab's far face, which DFT holds as they are. r²SCAN+rVV10 in our DFT code (PAW, 480 eV, dipole correction) relaxed up to 6 Å on each side of the interface, and the same atoms of each slab alone, for up to three pairs of endings. The values are those of the pair with the highest work of separation less the cost of its two cuts, which is the potential's less what the bare slabs gain in DFT.", "check_against_measurements": {"summary": "The works were compared with published values for 30 pairs. The 6 pairs of solid elements, whose values rest on estimated surface energies, were 0.27 J/m² off (root mean square), but the 24 of a metal on a carbide, nitride or boride, mostly measured as liquid drops and then raised by 28% (the median by which the solid metals' calculated surface energies exceed their liquids' measured surface tensions), were 1.3 J/m² too high on average, and their differences hardly beat predicting none (1.15 against 1.26 J/m²). The work functions of 41 faces, nearly all of elements, were 0.31 eV off, and 0.11 eV too low on average. Works between other compounds, and the distance, are unchecked. About a fifth of the library was added after this comparison: most of its magnets, ordered alloys and semimetals, every crystal of over 24 atoms, and those with Pr, Nd or a noble gas.", "properties": {"work of separation": {"bar": "missed, with an error in a change of 1.18 J/m², against a bar of 0.45 and 1.44 for predicting no change", "least_change_taken_as_resolved": "1.45 J/m²"}, "contact potential": {"bar": "missed, with an error in a change of 0.41 eV, against a bar of 0.30 and 0.82 for predicting no change", "least_change_taken_as_resolved": "0.45 eV"}}}, "warnings": ["Nothing tests how far the two crystals would react in time, or whether this interface could be grown. Other faces, endings or oxygen contents can give very different values."], "substrate": {"formula": "TiAl3", "space_group": "I4/mmm", "lattice_lengths_A": [3.816, 3.816, 8.548], "face": "(112)", "cells_in_the_ending": 1, "outer_planes_before_relaxing": "TiAl₃, TiAl₃ at 2.3 Å", "on_the_relaxed_bare_face": "each element's outermost atom lies at a depth of 0.0 Å for Al and 0.2 Å for Ti", "bare_work_function_eV": 4.22}, "film": {"formula": "NiSi2", "space_group": "Fm-3m", "lattice_lengths_A": [5.375, 5.375, 5.375], "face": "(110)", "cells_in_the_ending": 1, "outer_planes_before_relaxing": "NiSi₂, NiSi₂ at 1.9 Å", "on_the_relaxed_bare_face": "each element's outermost atom lies at a depth of 0.0 Å for Si and 0.1 Å for Ni", "note": "The lattice lengths are the unstrained crystal's, and the bare levels the strained film's.", "bare_work_function_eV": 4.7}, "fit": "4 cells of NiSi₂(110) on 3 of TiAl₃(112), with [001] along [1-10], in 81.8 Å² and 156 atoms; the film is strained by +0.4% and −0.2% in the plane and +0.1% along its normal", "values": {"work_of_separation_J_per_m2": 2.72, "shortest_distance_across_A": 2.46, "contact_potential_eV": 0.48}, "standard_errors": {}, "definitions": {"work_of_separation_J_per_m2": "The energy to part the interface into two relaxed slabs, with the film still strained.", "shortest_distance_across_A": "The shortest distance between an atom of the substrate and one of the film.", "contact_potential_eV": "The film's work function less the substrate's, on the bare faces that join."}, "search": ["the learned potential PET-MAD, with D3's dispersion, relaxed 32 placings, and has a work of separation of 2.83 J/m² for this one", "TiAl₃ ends, before relaxing and in one cell of its face, in TiAl₃, TiAl₃ at 2.3 Å", "NiSi₂ ends, before relaxing and in one cell of its face, in NiSi₂, NiSi₂ at 1.9 Å"], "other_endings": [], "bonding": "shortest distance across 2.46 Å (Ni–Al, the film's atom first); contacts within 1.17 times their covalent radii and 0.7 Å of both atoms' shortest: Ni–Al 11.0 per nm² at 2.46–2.81 Å, Si–Al 8.6 per nm² at 2.49–2.71 Å, Si–Ti 9.8 per nm² at 2.58–3.05 Å", "structure": {"cell_A": [[0.0, 5.396, 0.0], [-15.163, 0.0, 0.0], [0.0, 0.0, 38.4]], "symbols": "Ti Al Al Al Ti Al Al Al Ti Al Al Al Ti Al Al Al Ti Al Al Al Ti Al Al Al Ti Al Al Al Ti Al Al Al Ti Al Al Al Ti Al Al Al Ti Al Al Al Ti Al Al Al Ti Al Al Al Ti Al Al Al Ti Al Al Al Ti Al Al Al Ti Al Al Al Ti Al Al Al Ni Si Si Ni Si Si Ni Si Si Ni Si Si Ni Si Si Ni Si Si Ni Si Si Ni Si Si Ni Si Si Ni Si Si Ni Si Si Ni Si Si Ni Si Si Ni Si Si Ni Si Si Ni Si Si Ni Si Si Ni Si Si Ni Si Si Ni Si Si Ni Si Si Ni Si Si Ni Si Si Ni Si Si Ni Si Si Ni Si Si Ni Si Si Ni Si Si", "substrate_atoms": 72, "positions_from_the_learned_potential_A": [[-7.2, 2.7, 6.81], [-7.39, 0.0, 6.7], [-9.79, 1.39, 6.75], [-9.79, 4.01, 6.75], [-5.78, 0.0, 9.0], [-5.75, 2.7, 9.06], [-8.3, 4.05, 9.02], [-8.3, 1.35, 9.02], [-9.38, 2.7, 11.3], [-9.38, 5.4, 11.3], [-6.85, 1.35, 11.3], [-6.85, 4.05, 11.3], [-7.93, 0.0, 13.59], [-7.93, 2.7, 13.59], [-5.41, 4.05, 13.59], [-5.41, 1.35, 13.59], [-6.48, 2.69, 15.85], [-6.45, 5.39, 15.79], [-9.02, 1.34, 15.89], [-9.02, 4.04, 15.9], [-10.15, 5.35, 18.4], [-10.04, 2.66, 18.15], [-7.41, 4.07, 18.04], [-7.41, 1.32, 18.06], [-2.14, 2.7, 6.81], [-2.33, 0.0, 6.7], [-4.74, 1.39, 6.75], [-4.74, 4.01, 6.75], [-0.73, 0.0, 9.0], [-0.69, 2.7, 9.06], [-3.24, 4.05, 9.02], [-3.25, 1.35, 9.02], [-4.32, 2.7, 11.3], [-4.32, 5.4, 11.3], [-1.79, 1.35, 11.3], [-1.79, 4.05, 11.3], [-2.88, 5.4, 13.59], [-2.88, 2.7, 13.59], [-0.35, 4.05, 13.59], [-0.35, 1.35, 13.59], [-1.43, 2.7, 15.89], [-1.44, 0.01, 15.82], [-3.93, 1.35, 15.84], [-3.93, 4.05, 15.85], [-5.01, 0.0, 18.07], [-4.93, 2.71, 18.04], [-2.48, 4.08, 18.2], [-2.48, 1.35, 18.19], [-12.25, 2.7, 6.81], [-12.44, 0.0, 6.7], [-14.84, 1.39, 6.75], [-14.85, 4.01, 6.75], [-10.83, 0.0, 9.0], [-10.8, 2.7, 9.06], [-13.35, 4.05, 9.02], [-13.35, 1.35, 9.02], [-14.43, 2.7, 11.3], [-14.43, 5.4, 11.3], [-11.9, 1.35, 11.3], [-11.9, 4.05, 11.3], [-12.99, 0.0, 13.59], [-12.99, 2.7, 13.59], [-10.46, 4.05, 13.59], [-10.46, 1.35, 13.59], [-11.54, 2.7, 15.91], [-11.48, 5.39, 15.87], [-14.08, 1.35, 15.8], [-14.09, 4.06, 15.8], [-0.05, 0.01, 18.06], [-15.07, 2.71, 18.02], [-12.7, 4.07, 18.03], [-12.7, 1.33, 18.04], [-2.51, 2.78, 31.59], [-4.41, 4.22, 31.7], [-4.41, 1.35, 31.7], [-4.41, 0.08, 29.65], [-2.51, 1.43, 29.81], [-2.51, 4.14, 29.8], [-2.52, 2.78, 27.86], [-4.41, 4.12, 27.86], [-4.41, 1.45, 27.86], [-4.41, 0.08, 25.98], [-2.52, 1.43, 25.98], [-2.52, 4.13, 25.98], [-2.51, 2.78, 24.09], [-4.41, 4.12, 24.08], [-4.41, 1.43, 24.08], [-4.43, 0.08, 22.22], [-2.52, 1.39, 22.19], [-2.52, 4.14, 22.18], [-2.53, 2.74, 20.41], [-4.4, 4.14, 20.25], [-4.43, 1.37, 20.24], [-6.3, 2.78, 31.59], [-8.2, 4.22, 31.7], [-8.2, 1.35, 31.7], [-8.2, 0.08, 29.65], [-6.3, 1.43, 29.81], [-6.3, 4.14, 29.8], [-6.31, 2.78, 27.86], [-8.2, 4.12, 27.86], [-8.2, 1.45, 27.86], [-8.2, 0.08, 25.98], [-6.31, 1.43, 25.98], [-6.31, 4.13, 25.98], [-6.3, 2.78, 24.08], [-8.18, 4.12, 24.11], [-8.18, 1.45, 24.12], [-8.17, 0.1, 22.28], [-6.3, 1.48, 22.11], [-6.31, 4.11, 22.12], [-6.4, 2.82, 20.19], [-8.35, 4.22, 20.34], [-8.34, 1.41, 20.35], [-10.09, 2.78, 31.59], [-11.99, 4.22, 31.7], [-11.99, 1.35, 31.7], [-11.99, 0.08, 29.65], [-10.1, 1.43, 29.81], [-10.09, 4.14, 29.8], [-10.1, 2.78, 27.86], [-11.99, 4.12, 27.86], [-11.99, 1.45, 27.86], [-11.99, 0.08, 25.98], [-10.1, 1.43, 25.98], [-10.1, 4.13, 25.98], [-10.1, 2.78, 24.14], [-12.02, 4.12, 24.11], [-12.01, 1.44, 24.11], [-12.03, 0.09, 22.26], [-10.1, 1.41, 22.3], [-10.09, 4.19, 22.32], [-10.09, 2.81, 20.57], [-11.84, 4.18, 20.35], [-11.82, 1.39, 20.35], [-13.88, 2.78, 31.59], [-0.62, 4.22, 31.7], [-0.62, 1.35, 31.7], [-0.62, 0.08, 29.65], [-13.89, 1.43, 29.81], [-13.89, 4.14, 29.8], [-13.89, 2.78, 27.86], [-0.62, 4.12, 27.86], [-0.62, 1.45, 27.86], [-0.62, 0.08, 25.98], [-13.89, 1.43, 25.98], [-13.89, 4.13, 25.98], [-13.9, 2.78, 24.06], [-0.62, 4.13, 24.08], [-0.62, 1.42, 24.07], [-0.6, 0.07, 22.2], [-13.89, 1.47, 22.08], [-13.88, 4.08, 22.09], [-13.79, 2.77, 20.12], [-0.64, 4.12, 20.24], [-0.64, 1.37, 20.23]], "relaxed_positions_A": [[-7.2, 2.7, 6.81], [-7.39, 0.0, 6.7], [-9.79, 1.39, 6.75], [-9.79, 4.01, 6.75], [-5.78, 0.0, 9.0], [-5.75, 2.7, 9.06], [-8.3, 4.05, 9.02], [-8.3, 1.35, 9.02], [-9.38, 2.7, 11.3], [-9.38, 5.4, 11.3], [-6.85, 1.35, 11.3], [-6.85, 4.05, 11.3], [-7.93, 0.0, 13.59], [-7.93, 2.7, 13.59], [-5.41, 4.05, 13.59], [-5.41, 1.35, 13.59], [-6.49, 2.69, 15.85], [-6.41, 5.39, 15.81], [-9.01, 1.34, 15.87], [-9.02, 4.04, 15.88], [-10.12, 5.33, 18.4], [-10.0, 2.65, 18.14], [-7.44, 4.07, 18.04], [-7.44, 1.32, 18.05], [-2.14, 2.7, 6.81], [-2.33, 0.0, 6.7], [-4.74, 1.39, 6.75], [-4.74, 4.01, 6.75], [-0.73, 0.0, 9.0], [-0.69, 2.7, 9.06], [-3.24, 4.05, 9.02], [-3.25, 1.35, 9.02], [-4.32, 2.7, 11.3], [-4.32, 5.4, 11.3], [-1.79, 1.35, 11.3], [-1.79, 4.05, 11.3], [-2.88, 5.4, 13.59], [-2.88, 2.7, 13.59], [-0.35, 4.05, 13.59], [-0.35, 1.35, 13.59], [-1.45, 2.7, 15.9], [-1.43, 0.0, 15.86], [-3.94, 1.35, 15.86], [-3.93, 4.05, 15.86], [-5.03, 0.0, 18.15], [-4.95, 2.71, 18.05], [-2.47, 4.07, 18.22], [-2.47, 1.36, 18.22], [-12.25, 2.7, 6.81], [-12.44, 0.0, 6.7], [-14.84, 1.39, 6.75], [-14.85, 4.01, 6.75], [-10.83, 0.0, 9.0], [-10.8, 2.7, 9.06], [-13.35, 4.05, 9.02], [-13.35, 1.35, 9.02], [-14.43, 2.7, 11.3], [-14.43, 5.4, 11.3], [-11.9, 1.35, 11.3], [-11.9, 4.05, 11.3], [-12.99, 0.0, 13.59], [-12.99, 2.7, 13.59], [-10.46, 4.05, 13.59], [-10.46, 1.35, 13.59], [-11.54, 2.69, 15.91], [-11.46, 5.39, 15.88], [-14.08, 1.35, 15.81], [-14.08, 4.05, 15.81], [-0.01, 0.01, 18.14], [-15.05, 2.7, 18.02], [-12.66, 4.05, 18.02], [-12.65, 1.33, 18.03], [-2.5, 2.79, 31.65], [-4.39, 4.22, 31.76], [-4.39, 1.35, 31.76], [-4.4, 0.09, 29.72], [-2.5, 1.43, 29.87], [-2.5, 4.14, 29.87], [-2.5, 2.78, 27.93], [-4.4, 4.12, 27.92], [-4.4, 1.45, 27.92], [-4.4, 0.09, 26.04], [-2.5, 1.44, 26.04], [-2.5, 4.13, 26.04], [-2.5, 2.78, 24.14], [-4.4, 4.14, 24.13], [-4.4, 1.42, 24.13], [-4.43, 0.07, 22.25], [-2.5, 1.39, 22.24], [-2.5, 4.14, 22.23], [-2.5, 2.74, 20.44], [-4.37, 4.12, 20.29], [-4.39, 1.38, 20.28], [-6.29, 2.79, 31.65], [-8.18, 4.22, 31.76], [-8.18, 1.35, 31.76], [-8.19, 0.09, 29.72], [-6.29, 1.43, 29.87], [-6.29, 4.14, 29.87], [-6.29, 2.78, 27.93], [-8.19, 4.12, 27.92], [-8.19, 1.45, 27.92], [-8.19, 0.09, 26.04], [-6.29, 1.44, 26.04], [-6.29, 4.13, 26.04], [-6.28, 2.79, 24.15], [-8.16, 4.14, 24.16], [-8.17, 1.44, 24.16], [-8.14, 0.11, 22.31], [-6.29, 1.5, 22.16], [-6.3, 4.09, 22.17], [-6.39, 2.81, 20.19], [-8.33, 4.22, 20.37], [-8.33, 1.41, 20.37], [-10.08, 2.79, 31.65], [-11.97, 4.22, 31.76], [-11.97, 1.35, 31.76], [-11.98, 0.09, 29.72], [-10.08, 1.43, 29.87], [-10.08, 4.14, 29.87], [-10.08, 2.78, 27.93], [-11.98, 4.12, 27.92], [-11.98, 1.45, 27.92], [-11.98, 0.09, 26.04], [-10.08, 1.44, 26.04], [-10.08, 4.13, 26.04], [-10.09, 2.79, 24.19], [-12.01, 4.14, 24.15], [-12.01, 1.44, 24.15], [-12.04, 0.1, 22.28], [-10.09, 1.42, 22.35], [-10.08, 4.2, 22.37], [-10.08, 2.83, 20.61], [-11.83, 4.2, 20.37], [-11.81, 1.4, 20.37], [-13.87, 2.79, 31.65], [-0.6, 4.22, 31.76], [-0.6, 1.35, 31.76], [-0.6, 0.09, 29.72], [-13.87, 1.43, 29.87], [-13.87, 4.14, 29.87], [-13.87, 2.78, 27.93], [-0.61, 4.12, 27.92], [-0.61, 1.45, 27.92], [-0.61, 0.09, 26.04], [-13.87, 1.44, 26.04], [-13.87, 4.13, 26.04], [-13.89, 2.78, 24.13], [-0.6, 4.14, 24.13], [-0.6, 1.41, 24.12], [-0.58, 0.07, 22.24], [-13.89, 1.49, 22.12], [-13.88, 4.07, 22.13], [-13.77, 2.78, 20.11], [-0.63, 4.12, 20.28], [-0.62, 1.37, 20.27]], "largest_force_eV_per_A": 0.012}, "run_times": ["structure search with the learned potential PET-MAD and D3 (156 atoms): 287 s on 16 vCPUs (AMD EPYC).", "r²SCAN+rVV10 relaxation of a slab in our DFT code, 3 runs (72 to 156 atoms): 67 to 364 s each on 16 vCPUs (AMD EPYC).", "r²SCAN+rVV10 single point of a slab in our DFT code, 3 runs (72 to 156 atoms): 26 to 176 s each on 16 vCPUs (AMD EPYC)."]}